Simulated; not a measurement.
{"material": "amorphous In₆₀Zn₃₃Al₇ oxide", "family": "amorphous oxide semiconductors", "design": {"base": "In", "second": "Al", "second_percent": 7, "third": "Zn", "third_percent": 33, "fourth": null, "fourth_percent": 0}, "nominal_atomic_percent": {"Al": 3.0, "In": 25.7, "O": 57.17, "Zn": 14.13}, "method": "One cell of this glass, which learned potentials quenched from the melt and DFT then relaxed. One cell's values scatter about the glass's. Springs kept the hot anions from pairing. So fast a quench leaves more disorder than a real glass has, and the composition may really crystallise or unmix. VASP then calculated the cells in r²SCAN+rVV10 at one k-point, without spin. A cell counts as relaxed if no force is over 0.15 eV/Å. A learned potential proposes how the ions follow a strain or a field, and directions in which it slides are pinned. That can leave one cell's modulus a fifth too high. The moduli are Voigt's averages, an upper bound. Neighbours are counted within 1.32 times the cation's usual distance to its three nearest anions, and their means are over the cations. The mean bond length averages each kind of bond's median. The formation energy is from the elements' crystals and molecules, whose runs had their own cutoff and k-meshes, with no correction. The electrons' responses are plain r²SCAN's. The spectrum is of independent electrons on a finer mesh, with the empty bands raised by HSE06's shift. Tauc's line is fitted where α is 30,000 to 200,000 per cm, and no gap is given where it ends well below the cells' lowest transitions. The index is at 633 nm, from ε∞ in a finite field, with that spectrum's dispersion.", "check_against_measurements": {"summary": "Against measurements on dense films and bulk glasses of oxides and oxynitrides, this method's mean error, and its root-mean-square error in a change, were: density 1% low and 5% (45 cases); Young's modulus 18% low and 21% (29 cases); index 1% high and 3% (34 cases); dielectric constant κ 3% low and 37% (76 cases); Tauc gap 13% low and 23% (31 cases, and 1 with no value). Over amorphous materials of all sorts, they were 1% high and 2% for 50 bond lengths, and 1% high and 13% for 53 coordination numbers. No formation energy or thermal conductivity was compared.", "properties": {"density": {"bar": "met", "least_change_taken_as_resolved": "12%"}, "Young's modulus": {"bar": "missed, with an error in a change of 21% (23% among films), against a bar of 11% and 64% for predicting no change", "least_change_taken_as_resolved": "26%"}, "refractive index": {"bar": "missed, with an error in a change of 4.1% among films, against a bar of 3.5% and 19% for predicting no change", "least_change_taken_as_resolved": "7%"}, "dielectric constant κ": {"bar": "missed, with an error in a change of 37% (45% among films), against a bar of 15% and 90% for predicting no change", "least_change_taken_as_resolved": "57%"}, "mean bond length": {"bar": "missed, with an error in a change of 2.7% among films, against a bar of 2% and 22% for predicting no change", "least_change_taken_as_resolved": "4%"}, "mean coordination number": {"bar": "missed, with an error in a change of 13% (15% among films), against a bar of 10% and 69% for predicting no change", "least_change_taken_as_resolved": "17%"}}}, "atoms_in_the_cell": {"Al": 3, "In": 25, "O": 56, "Zn": 14}, "density_g_per_cm3": 6.285, "youngs_modulus_gpa": 90.312, "mean_coordination": 5.119, "mean_bond_length_angstrom": 2.097, "formation_energy_ev_per_atom": -1.794, "bulk_modulus_gpa": 93.591, "shear_modulus_gpa": 33.719, "failures": [], "structure_from_the_learned_potential": {"cubic_cell_side_angstrom": 10.846, "positions_angstrom": {"Al": [[7.268, 3.802, 9.263], [4.403, 6.024, 5.987], [6.411, 3.632, 6.479]], "In": [[10.185, 2.378, 1.55], [3.499, 3.162, 5.935], [7.984, 9.275, 5.028], [10.392, 7.142, 5.467], [0.073, 10.391, 3.685], [4.21, 10.335, 1.507], [3.512, 0.604, 7.813], [2.035, 5.104, 0.506], [1.786, 9.103, 6.308], [4.392, 5.122, 9.076], [8.938, 9.367, 8.18], [8.183, 3.294, 3.892], [5.538, 4.347, 1.365], [1.116, 10.833, 9.998], [1.776, 8.204, 2.191], [9.982, 6.323, 2.168], [10.717, 1.295, 6.627], [10.09, 4.697, 9.945], [9.534, 9.355, 0.628], [1.414, 7.893, 9.428], [2.684, 2.172, 3.025], [6.978, 0.921, 7.247], [6.318, 9.996, 10.131], [4.673, 8.912, 4.349], [7.349, 6.461, 7.462]], "O": [[8.256, 5.453, 9.137], [2.712, 1.273, 9.709], [2.968, 3.892, 9.863], [3.747, 9.622, 6.099], [7.29, 8.225, 8.996], [6.317, 10.225, 5.811], [9.919, 4.242, 2.842], [3.711, 6.931, 4.653], [2.047, 9.796, 8.312], [5.734, 5.97, 10.657], [6.9, 2.313, 5.234], [0.794, 1.377, 2.799], [3.244, 5.256, 7.126], [9.917, 2.729, 5.325], [8.852, 10.386, 3.598], [3.977, 2.862, 1.62], [5.299, 10.46, 8.353], [1.275, 6.202, 2.397], [10.82, 1.347, 8.682], [5.84, 3.392, 10.292], [3.133, 9.488, 3.012], [8.704, 7.915, 6.566], [8.944, 10.754, 6.607], [0.895, 7.41, 7.36], [5.161, 0.625, 0.203], [3.78, 1.542, 4.611], [8.656, 3.201, 10.344], [7.772, 4.948, 5.874], [8.274, 2.035, 2.27], [0.917, 10.844, 5.5], [3.042, 6.653, 9.902], [5.334, 8.652, 0.837], [10.271, 0.541, 0.377], [8.483, 7.338, 1.056], [10.695, 8.848, 2.19], [0.065, 5.225, 5.757], [2.13, 9.198, 0.307], [0.584, 3.539, 0.344], [0.307, 6.351, 10.701], [10.428, 9.097, 9.594], [2.117, 2.112, 7.087], [0.9, 8.386, 4.528], [6.535, 7.969, 3.881], [0.159, 4.18, 8.168], [5.111, 2.181, 7.152], [6.099, 4.729, 7.989], [3.782, 5.673, 1.703], [5.684, 10.598, 3.109], [5.511, 7.175, 6.753], [6.89, 4.716, 2.886], [7.885, 0.183, 9.101], [9.033, 6.982, 3.91], [7.769, 2.907, 7.722], [7.621, 9.921, 0.982], [5.121, 4.494, 5.465], [2.271, 3.927, 4.196]], "Zn": [[9.475, 4.071, 6.749], [4.186, 2.259, 10.571], [1.535, 2.808, 8.924], [2.933, 5.624, 3.475], [0.335, 3.938, 4.329], [6.949, 8.328, 2.002], [5.589, 1.022, 4.599], [7.431, 6.805, 10.388], [1.336, 5.461, 7.244], [7.276, 6.114, 4.151], [7.443, 0.371, 2.428], [5.295, 9.0, 7.176], [9.181, 1.463, 9.733], [4.302, 7.15, 0.456]]}}, "structure_relaxed_by_dft": {"cubic_cell_side_angstrom": 10.796, "positions_angstrom": {"Al": [[7.251, 3.786, 9.238], [4.374, 6.03, 5.941], [6.376, 3.628, 6.45]], "In": [[10.128, 2.364, 1.536], [3.483, 3.159, 5.914], [7.966, 9.214, 4.977], [10.327, 7.079, 5.47], [0.111, 10.289, 3.635], [4.065, 10.252, 1.427], [3.471, 0.572, 7.749], [2.094, 4.988, 0.568], [1.789, 9.001, 6.286], [4.359, 5.147, 8.971], [8.914, 9.335, 8.149], [8.153, 3.309, 3.874], [5.501, 4.389, 1.341], [1.111, 10.759, 9.963], [1.833, 8.077, 2.243], [9.951, 6.323, 2.182], [10.68, 1.278, 6.577], [10.075, 4.692, 9.931], [9.487, 9.295, 0.661], [1.399, 7.822, 9.4], [2.671, 2.16, 2.995], [6.956, 0.922, 7.187], [6.282, 9.998, 10.095], [4.645, 8.955, 4.331], [7.327, 6.441, 7.441]], "O": [[8.254, 5.437, 9.097], [2.705, 1.246, 9.659], [2.959, 3.893, 9.752], [3.727, 9.619, 6.11], [7.245, 8.207, 8.954], [6.29, 10.166, 5.771], [9.872, 4.231, 2.809], [3.68, 6.964, 4.637], [2.037, 9.702, 8.299], [5.703, 5.951, 10.574], [6.882, 2.309, 5.217], [0.795, 1.345, 2.775], [3.217, 5.228, 7.054], [9.862, 2.703, 5.282], [8.833, 10.275, 3.502], [3.77, 3.052, 1.533], [5.271, 10.446, 8.325], [1.274, 6.092, 2.423], [10.769, 1.291, 8.634], [5.848, 3.363, 10.278], [3.051, 9.505, 3.044], [8.66, 7.879, 6.553], [8.907, 10.696, 6.549], [0.855, 7.345, 7.344], [5.128, 0.667, 0.273], [3.784, 1.556, 4.57], [8.641, 3.194, 10.326], [7.734, 4.933, 5.842], [8.225, 2.025, 2.274], [0.893, 10.725, 5.482], [3.054, 6.642, 9.803], [5.307, 8.651, 0.819], [10.233, 0.519, 0.393], [8.433, 7.295, 1.072], [10.693, 8.706, 2.154], [0.047, 5.166, 5.741], [2.193, 9.161, 0.364], [0.613, 3.481, 0.332], [0.366, 6.308, 10.688], [10.383, 9.021, 9.578], [2.089, 2.088, 7.033], [0.916, 8.277, 4.504], [6.468, 7.939, 3.872], [0.144, 4.131, 8.149], [5.093, 2.216, 7.119], [6.092, 4.707, 7.963], [3.793, 5.767, 1.716], [5.614, 10.551, 3.062], [5.462, 7.135, 6.779], [6.851, 4.706, 2.865], [7.85, 0.196, 9.044], [8.967, 6.976, 3.911], [7.761, 2.899, 7.693], [7.584, 9.886, 0.957], [5.106, 4.509, 5.422], [2.275, 3.901, 4.194]], "Zn": [[9.415, 4.011, 6.747], [4.17, 2.275, 10.488], [1.519, 2.776, 8.893], [2.949, 5.587, 3.489], [0.34, 3.916, 4.297], [6.899, 8.306, 2.003], [5.592, 1.036, 4.538], [7.41, 6.784, 10.342], [1.316, 5.395, 7.221], [7.203, 6.099, 4.141], [7.369, 0.379, 2.394], [5.289, 8.965, 7.171], [9.144, 1.457, 9.69], [4.288, 7.171, 0.386]]}}, "run_times": ["melt and quench on the learned potential PET-MAD-S 1.6 (with VASP's single points, to correct its pressure), 6 runs (98 to 103 atoms): 2,127 to 8,802 s each on 16 vCPUs (AMD EPYC, Intel Xeon).", "r²SCAN+rVV10 relaxation in VASP, 6 runs (98 to 103 atoms): 1,092 to 9,133 s each on 16 vCPUs (AMD EPYC).", "r²SCAN response to a field in VASP, 4 runs (98 to 103 atoms): 2,341 to 4,793 s each on 16 vCPUs (AMD EPYC, Intel Xeon).", "r²SCAN+rVV10 force constants in VASP, 4 runs (98 to 103 atoms): 1,537 to 5,558 s each on 16 vCPUs (AMD EPYC, Intel Xeon).", "r²SCAN+rVV10 elastic constants in VASP, 6 runs (98 to 103 atoms): 2,022 to 9,429 s each on 16 vCPUs (AMD EPYC, Intel Xeon).", "HSE06 levels in VASP, 4 runs (98 to 103 atoms): 227 to 449 s each on 16 vCPUs (AMD EPYC, Intel Xeon).", "r²SCAN optical spectrum in VASP, 4 runs (98 to 103 atoms): 1,196 to 2,304 s each on 16 vCPUs (AMD EPYC, Intel Xeon)."]}